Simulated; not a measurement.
{"formula": "CoSeO3·2H2O", "space_group": "P2_1/c", "property": "infrared spectrum", "method": {"name": "r²SCAN+U (U = 2.3 eV on Co), from the harmonic vibrations at Γ and the Born charges, with those charges from Berry phases, and with the electronic permittivity in HSE06", "program": "dft", "known_error": "In our tests of r²SCAN on 200 measured infrared and Raman lines of 41 crystals, half of the frequencies were within 1.6% and nine in ten within 7%, soft ones worst, but no intensity was compared with a measurement; none of those tests was on a magnet."}, "notes": ["In our tests HSE06's electronic permittivity was 5% below the measured one in MnO, and 7 to 25% below PBEsol+U's in four oxides.", "By symmetry, the optical modes are 33Ag + 33Bg, seen in Raman spectra alone; and 32Au + 31Bu, seen in infrared spectra alone.", "Only a few kinds of bond are examined in naming a mode's motion, so it may also stretch others.", "The lines are at their harmonic, transverse frequencies. Stability away from Γ wasn't calculated. Intensities are areas, averaged over directions and for a mole of the formula as it's written. A relative one has the largest as 100, and is null where symmetry forbids the line. Brackets give the direction of the field that is absorbed. Only the main shares of the kinetic energy are given.", "Harmonic stretches of bonds to H lie several per cent above the real ones.", "The remaining notes are on the crystal's structure and ground state.", "In our tests on oxides, the gap in r²SCAN with a U missed measured ones by 0.5 eV on average, and was about as often too wide as too narrow.", "r²SCAN+U can choose the wrong magnetic order, or give one to a crystal that really has none."], "caution": "Some of these results are doubtful; see the notes after them.", "structure": {"cell": {"a": 6.511, "b": 8.72, "c": 9.29, "beta": 125.73}, "sites": [["Co", "4e", 0.1729, 0.1357, 0.0219], ["H", "4e", 0.0917, 0.1285, 0.6476], ["H", "4e", 0.3081, 0.0692, 0.629], ["H", "4e", 0.3057, 0.5173, 0.8009], ["H", "4e", 0.4344, 0.1462, 0.3775], ["Se", "4e", 0.2296, 0.656, 0.3372], ["O", "4e", 0.0841, 0.6694, 0.7649], ["O", "4e", 0.1412, 0.5963, 0.4706], ["O", "4e", 0.1662, 0.1396, 0.582], ["O", "4e", 0.4098, 0.0618, 0.2967], ["O", "4e", 0.4654, 0.2046, 0.0041]], "relaxed_in": "r²SCAN+U (U = 2.3 eV on Co)", "starting_structure": "a measured one from the Crystallography Open Database"}, "values": {"infrared_active_lines": 63, "strongest_line_cm-1": 3371, "its_intensity_km_per_mol": 1324, "total_intensity_km_per_mol": 9795, "highest_polar_longitudinal_frequency_cm-1": 3577, "lines": [{"frequency_cm-1": 73, "symmetry": "Au (∥ b)", "relative_intensity": 0, "raman_active": false, "kinetic_energy": "Co 36%, O 35%, Se 28%"}, {"frequency_cm-1": 75, "symmetry": "Ag", "relative_intensity": null, "raman_active": true, "kinetic_energy": "Se 43%, O 30%, Co 25%", "motion": "shifts SeO₃ groups"}, {"frequency_cm-1": 92, "symmetry": "Ag", "relative_intensity": null, "raman_active": true, "kinetic_energy": "O 39%, Se 36%, Co 23%"}, {"frequency_cm-1": 92, "symmetry": "Bg", "relative_intensity": null, "raman_active": true, "kinetic_energy": "O 47%, Se 33%, Co 17%"}, {"frequency_cm-1": 107, "symmetry": "Bu (⊥ b)", "relative_intensity": 0, "raman_active": false, "kinetic_energy": "Se 54%, O 37%", "motion": "shifts SeO₃ groups"}, {"frequency_cm-1": 107, "symmetry": "Bg", "relative_intensity": null, "raman_active": true, "kinetic_energy": "Se 44%, O 32%, Co 24%", "motion": "shifts SeO₃ groups"}, {"frequency_cm-1": 117, "symmetry": "Ag", "relative_intensity": null, "raman_active": true, "kinetic_energy": "Se 44%, O 38%, Co 17%"}, {"frequency_cm-1": 117, "symmetry": "Au (∥ b)", "relative_intensity": 0, "raman_active": false, "kinetic_energy": "Se 49%, O 47%", "motion": "shifts SeO₃ groups"}, {"frequency_cm-1": 119, "symmetry": "Bg", "relative_intensity": null, "raman_active": true, "kinetic_energy": "Se 41%, O 40%, Co 16%"}, {"frequency_cm-1": 120, "symmetry": "Au (∥ b)", "relative_intensity": 0, "raman_active": false, "kinetic_energy": "Co 50%, O 32%, Se 16%"}, {"frequency_cm-1": 127, "symmetry": "Ag", "relative_intensity": null, "raman_active": true, "kinetic_energy": "O 52%, Se 26%, Co 20%"}, {"frequency_cm-1": 128, "symmetry": "Bu (⊥ b)", "relative_intensity": 0, "raman_active": false, "kinetic_energy": "O 49%, Co 37%"}, {"frequency_cm-1": 139, "symmetry": "Bu (⊥ b)", "relative_intensity": 0, "raman_active": false, "kinetic_energy": "O 69%", "motion": "shifts H₂O groups"}, {"frequency_cm-1": 141, "symmetry": "Bg", "relative_intensity": null, "raman_active": true, "kinetic_energy": "O 53%, Se 42%"}, {"frequency_cm-1": 146, "symmetry": "Ag", "relative_intensity": null, "raman_active": true, "kinetic_energy": "O 57%, Co 37%"}, {"frequency_cm-1": 147, "symmetry": "Bg", "relative_intensity": null, "raman_active": true, "kinetic_energy": "O 49%, Co 26%, Se 22%"}, {"frequency_cm-1": 148, "symmetry": "Au (∥ b)", "relative_intensity": 0, "raman_active": false, "kinetic_energy": "O 66%, Se 16%", "motion": "shifts H₂O groups"}, {"frequency_cm-1": 149, "symmetry": "Bu (⊥ b)", "relative_intensity": 1, "raman_active": false, "kinetic_energy": "O 80%", "motion": "turns SeO₃ groups"}, {"frequency_cm-1": 159, "symmetry": "Au (∥ b)", "relative_intensity": 1, "raman_active": false, "kinetic_energy": "O 58%, Co 20%, Se 18%"}, {"frequency_cm-1": 161, "symmetry": "Ag", "relative_intensity": null, "raman_active": true, "kinetic_energy": "O 68%, Se 18%", "motion": "shifts H₂O groups"}, {"frequency_cm-1": 164, "symmetry": "Bg", "relative_intensity": null, "raman_active": true, "kinetic_energy": "Co 71%, O 26%"}, {"frequency_cm-1": 166, "symmetry": "Bu (⊥ b)", "relative_intensity": 4, "raman_active": false, "kinetic_energy": "Co 44%, O 34%, Se 19%"}, {"frequency_cm-1": 168, "symmetry": "Ag", "relative_intensity": null, "raman_active": true, "kinetic_energy": "O 66%, Se 15%"}, {"frequency_cm-1": 178, "symmetry": "Au (∥ b)", "relative_intensity": 3, "raman_active": false, "kinetic_energy": "O 78%"}, {"frequency_cm-1": 180, "symmetry": "Bu (⊥ b)", "relative_intensity": 0, "raman_active": false, "kinetic_energy": "O 65%, Co 20%"}, {"frequency_cm-1": 180, "symmetry": "Bg", "relative_intensity": null, "raman_active": true, "kinetic_energy": "O 76%"}, {"frequency_cm-1": 182, "symmetry": "Ag", "relative_intensity": null, "raman_active": true, "kinetic_energy": "O 56%, Co 31%"}, {"frequency_cm-1": 184, "symmetry": "Bg", "relative_intensity": null, "raman_active": true, "kinetic_energy": "O 57%, Co 36%"}, {"frequency_cm-1": 186, "symmetry": "Au (∥ b)", "relative_intensity": 0, "raman_active": false, "kinetic_energy": "O 69%, Se 17%"}, {"frequency_cm-1": 187, "symmetry": "Au (∥ b)", "relative_intensity": 0, "raman_active": false, "kinetic_energy": "O 44%, Co 31%, Se 22%"}, {"frequency_cm-1": 191, "symmetry": "Ag", "relative_intensity": null, "raman_active": true, "kinetic_energy": "O 57%, Co 26%"}, {"frequency_cm-1": 196, "symmetry": "Bg", "relative_intensity": null, "raman_active": true, "kinetic_energy": "O 57%, Co 19%, Se 16%", "motion": "shifts H₂O groups"}, {"frequency_cm-1": 214, "symmetry": "Bu (⊥ b)", "relative_intensity": 3, "raman_active": false, "kinetic_energy": "O 52%, Co 35%"}, {"frequency_cm-1": 223, "symmetry": "Ag", "relative_intensity": null, "raman_active": true, "kinetic_energy": "O 62%, Co 28%", "motion": "shifts H₂O groups"}, {"frequency_cm-1": 226, "symmetry": "Au (∥ b)", "relative_intensity": 2, "raman_active": false, "kinetic_energy": "O 74%", "motion": "shifts H₂O groups"}, {"frequency_cm-1": 233, "symmetry": "Bu (⊥ b)", "relative_intensity": 3, "raman_active": false, "kinetic_energy": "O 78%", "motion": "shifts H₂O groups"}, {"frequency_cm-1": 236, "symmetry": "Bg", "relative_intensity": null, "raman_active": true, "kinetic_energy": "O 86%", "motion": "shifts H₂O groups"}, {"frequency_cm-1": 248, "symmetry": "Bu (⊥ b)", "relative_intensity": 2, "raman_active": false, "kinetic_energy": "O 81%", "motion": "shifts H₂O groups"}, {"frequency_cm-1": 252, "symmetry": "Ag", "relative_intensity": null, "raman_active": true, "kinetic_energy": "O 88%"}, {"frequency_cm-1": 253, "symmetry": "Bg", "relative_intensity": null, "raman_active": true, "kinetic_energy": "O 80%", "motion": "shifts H₂O groups"}, {"frequency_cm-1": 255, "symmetry": "Au (∥ b)", "relative_intensity": 2, "raman_active": false, "kinetic_energy": "O 73%, Co 21%", "motion": "stretches Co–O"}, {"frequency_cm-1": 259, "symmetry": "Au (∥ b)", "relative_intensity": 0, "raman_active": false, "kinetic_energy": "O 84%", "motion": "shifts H₂O groups"}, {"frequency_cm-1": 259, "symmetry": "Bg", "relative_intensity": null, "raman_active": true, "kinetic_energy": "O 76%, Co 20%"}, {"frequency_cm-1": 263, "symmetry": "Ag", "relative_intensity": null, "raman_active": true, "kinetic_energy": "O 88%"}, {"frequency_cm-1": 272, "symmetry": "Bu (⊥ b)", "relative_intensity": 8, "raman_active": false, "kinetic_energy": "O 73%, Co 21%", "motion": "stretches Co–O"}, {"frequency_cm-1": 283, "symmetry": "Au (∥ b)", "relative_intensity": 0, "raman_active": false, "kinetic_energy": "O 75%, Co 18%"}, {"frequency_cm-1": 290, "symmetry": "Ag", "relative_intensity": null, "raman_active": true, "kinetic_energy": "O 61%, Co 35%", "motion": "stretches Co–O"}, {"frequency_cm-1": 297, "symmetry": "Bg", "relative_intensity": null, "raman_active": true, "kinetic_energy": "O 85%", "motion": "shifts H₂O groups"}, {"frequency_cm-1": 310, "symmetry": "Bu (⊥ b)", "relative_intensity": 5, "raman_active": false, "kinetic_energy": "O 77%", "motion": "stretches Co–O"}, {"frequency_cm-1": 321, "symmetry": "Bu (⊥ b)", "relative_intensity": 5, "raman_active": false, "kinetic_energy": "O 82%"}, {"frequency_cm-1": 322, "symmetry": "Bg", "relative_intensity": null, "raman_active": true, "kinetic_energy": "O 81%", "motion": "turns SeO₃ groups"}, {"frequency_cm-1": 324, "symmetry": "Ag", "relative_intensity": null, "raman_active": true, "kinetic_energy": "O 80%", "motion": "stretches Co–O"}, {"frequency_cm-1": 328, "symmetry": "Au (∥ b)", "relative_intensity": 6, "raman_active": false, "kinetic_energy": "O 76%, Co 16%", "motion": "stretches Co–O"}, {"frequency_cm-1": 356, "symmetry": "Au (∥ b)", "relative_intensity": 0, "raman_active": false, "kinetic_energy": "O 88%", "motion": "bends SeO₃ groups"}, {"frequency_cm-1": 357, "symmetry": "Bu (⊥ b)", "relative_intensity": 0, "raman_active": false, "kinetic_energy": "O 88%", "motion": "bends SeO₃ groups"}, {"frequency_cm-1": 364, "symmetry": "Ag", "relative_intensity": null, "raman_active": true, "kinetic_energy": "O 87%", "motion": "bends SeO₃ groups"}, {"frequency_cm-1": 368, "symmetry": "Bg", "relative_intensity": null, "raman_active": true, "kinetic_energy": "O 83%", "motion": "bends SeO₃ groups"}, {"frequency_cm-1": 389, "symmetry": "Bu (⊥ b)", "relative_intensity": 0, "raman_active": false, "kinetic_energy": "O 74%, Co 16%", "motion": "shifts H₂O groups"}, {"frequency_cm-1": 391, "symmetry": "Au (∥ b)", "relative_intensity": 0, "raman_active": false, "kinetic_energy": "O 75%, Co 16%", "motion": "shifts H₂O groups"}, {"frequency_cm-1": 413, "symmetry": "Ag", "relative_intensity": null, "raman_active": true, "kinetic_energy": "O 86%", "motion": "bends SeO₃ groups"}, {"frequency_cm-1": 414, "symmetry": "Bg", "relative_intensity": null, "raman_active": true, "kinetic_energy": "O 81%", "motion": "shifts H₂O groups"}, {"frequency_cm-1": 436, "symmetry": "Ag", "relative_intensity": null, "raman_active": true, "kinetic_energy": "O 81%", "motion": "stretches Co–O"}, {"frequency_cm-1": 439, "symmetry": "Bg", "relative_intensity": null, "raman_active": true, "kinetic_energy": "O 83%", "motion": "bends SeO₃ groups"}, {"frequency_cm-1": 452, "symmetry": "Bu (⊥ b)", "relative_intensity": 4, "raman_active": false, "kinetic_energy": "O 92%", "motion": "bends SeO₃ groups"}, {"frequency_cm-1": 453, "symmetry": "Au (∥ b)", "relative_intensity": 1, "raman_active": false, "kinetic_energy": "O 89%", "motion": "bends SeO₃ groups"}, {"frequency_cm-1": 482, "symmetry": "Bu (⊥ b)", "relative_intensity": 12, "raman_active": false, "kinetic_energy": "O 78%", "motion": "bends SeO₃ groups"}, {"frequency_cm-1": 485, "symmetry": "Ag", "relative_intensity": null, "raman_active": true, "kinetic_energy": "O 81%", "motion": "bends SeO₃ groups"}, {"frequency_cm-1": 486, "symmetry": "Bg", "relative_intensity": null, "raman_active": true, "kinetic_energy": "O 82%", "motion": "bends SeO₃ groups"}, {"frequency_cm-1": 486, "symmetry": "Au (∥ b)", "relative_intensity": 19, "raman_active": false, "kinetic_energy": "O 78%", "motion": "bends SeO₃ groups"}, {"frequency_cm-1": 560, "symmetry": "Bu (⊥ b)", "relative_intensity": 13, "raman_active": false, "kinetic_energy": "H 90%", "motion": "turns H₂O groups"}, {"frequency_cm-1": 562, "symmetry": "Au (∥ b)", "relative_intensity": 9, "raman_active": false, "kinetic_energy": "H 86%", "motion": "turns H₂O groups"}, {"frequency_cm-1": 576, "symmetry": "Bg", "relative_intensity": null, "raman_active": true, "kinetic_energy": "H 95%", "motion": "turns H₂O groups"}, {"frequency_cm-1": 586, "symmetry": "Ag", "relative_intensity": null, "raman_active": true, "kinetic_energy": "H 94%", "motion": "turns H₂O groups"}, {"frequency_cm-1": 645, "symmetry": "Bg", "relative_intensity": null, "raman_active": true, "kinetic_energy": "H 89%", "motion": "turns H₂O groups"}, {"frequency_cm-1": 646, "symmetry": "Bu (⊥ b)", "relative_intensity": 31, "raman_active": false, "kinetic_energy": "H 87%", "motion": "turns H₂O groups"}, {"frequency_cm-1": 650, "symmetry": "Ag", "relative_intensity": null, "raman_active": true, "kinetic_energy": "H 89%", "motion": "turns H₂O groups"}, {"frequency_cm-1": 655, "symmetry": "Au (∥ b)", "relative_intensity": 2, "raman_active": false, "kinetic_energy": "H 92%", "motion": "turns H₂O groups"}, {"frequency_cm-1": 667, "symmetry": "Au (∥ b)", "relative_intensity": 26, "raman_active": false, "kinetic_energy": "O 79%, Se 18%", "motion": "stretches Se–O antisymmetrically"}, {"frequency_cm-1": 676, "symmetry": "Bu (⊥ b)", "relative_intensity": 23, "raman_active": false, "kinetic_energy": "O 79%, Se 17%", "motion": "stretches Se–O antisymmetrically"}, {"frequency_cm-1": 683, "symmetry": "Ag", "relative_intensity": null, "raman_active": true, "kinetic_energy": "O 76%, Se 18%", "motion": "stretches Se–O antisymmetrically"}, {"frequency_cm-1": 701, "symmetry": "Bu (⊥ b)", "relative_intensity": 29, "raman_active": false, "kinetic_energy": "O 72%, Se 17%", "motion": "stretches Se–O antisymmetrically"}, {"frequency_cm-1": 708, "symmetry": "Ag", "relative_intensity": null, "raman_active": true, "kinetic_energy": "O 78%, Se 16%", "motion": "stretches Se–O antisymmetrically"}, {"frequency_cm-1": 710, "symmetry": "Bg", "relative_intensity": null, "raman_active": true, "kinetic_energy": "O 72%", "motion": "stretches Se–O antisymmetrically"}, {"frequency_cm-1": 711, "symmetry": "Au (∥ b)", "relative_intensity": 13, "raman_active": false, "kinetic_energy": "O 46%, H 45%"}, {"frequency_cm-1": 727, "symmetry": "Au (∥ b)", "relative_intensity": 0, "raman_active": false, "kinetic_energy": "H 54%, O 38%", "motion": "turns H₂O groups"}, {"frequency_cm-1": 732, "symmetry": "Ag", "relative_intensity": null, "raman_active": true, "kinetic_energy": "H 85%", "motion": "turns H₂O groups"}, {"frequency_cm-1": 739, "symmetry": "Bg", "relative_intensity": null, "raman_active": true, "kinetic_energy": "O 70%", "motion": "stretches Se–O antisymmetrically"}, {"frequency_cm-1": 755, "symmetry": "Bu (⊥ b)", "relative_intensity": 3, "raman_active": false, "kinetic_energy": "H 81%", "motion": "turns H₂O groups"}, {"frequency_cm-1": 765, "symmetry": "Bg", "relative_intensity": null, "raman_active": true, "kinetic_energy": "H 72%, O 25%", "motion": "turns H₂O groups"}, {"frequency_cm-1": 794, "symmetry": "Au (∥ b)", "relative_intensity": 4, "raman_active": false, "kinetic_energy": "O 84%", "motion": "stretches Se–O symmetrically"}, {"frequency_cm-1": 800, "symmetry": "Ag", "relative_intensity": null, "raman_active": true, "kinetic_energy": "O 69%, H 23%", "motion": "stretches Se–O symmetrically"}, {"frequency_cm-1": 801, "symmetry": "Bu (⊥ b)", "relative_intensity": 9, "raman_active": false, "kinetic_energy": "O 65%, H 28%", "motion": "stretches Se–O symmetrically"}, {"frequency_cm-1": 804, "symmetry": "Bg", "relative_intensity": null, "raman_active": true, "kinetic_energy": "O 70%, H 21%", "motion": "stretches Se–O symmetrically"}, {"frequency_cm-1": 815, "symmetry": "Au (∥ b)", "relative_intensity": 3, "raman_active": false, "kinetic_energy": "H 93%", "motion": "turns H₂O groups"}, {"frequency_cm-1": 815, "symmetry": "Ag", "relative_intensity": null, "raman_active": true, "kinetic_energy": "H 74%, O 24%", "motion": "turns H₂O groups"}, {"frequency_cm-1": 829, "symmetry": "Bu (⊥ b)", "relative_intensity": 5, "raman_active": false, "kinetic_energy": "H 77%, O 21%", "motion": "turns H₂O groups"}, {"frequency_cm-1": 837, "symmetry": "Bg", "relative_intensity": null, "raman_active": true, "kinetic_energy": "H 73%, O 24%", "motion": "turns H₂O groups"}, {"frequency_cm-1": 875, "symmetry": "Bu (⊥ b)", "relative_intensity": 18, "raman_active": false, "kinetic_energy": "H 91%", "motion": "turns H₂O groups"}, {"frequency_cm-1": 898, "symmetry": "Au (∥ b)", "relative_intensity": 0, "raman_active": false, "kinetic_energy": "H 86%", "motion": "turns H₂O groups"}, {"frequency_cm-1": 922, "symmetry": "Bg", "relative_intensity": null, "raman_active": true, "kinetic_energy": "H 94%", "motion": "turns H₂O groups"}, {"frequency_cm-1": 929, "symmetry": "Ag", "relative_intensity": null, "raman_active": true, "kinetic_energy": "H 94%", "motion": "turns H₂O groups"}, {"frequency_cm-1": 965, "symmetry": "Ag", "relative_intensity": null, "raman_active": true, "kinetic_energy": "H 94%", "motion": "turns H₂O groups"}, {"frequency_cm-1": 966, "symmetry": "Bg", "relative_intensity": null, "raman_active": true, "kinetic_energy": "H 93%", "motion": "turns H₂O groups"}, {"frequency_cm-1": 976, "symmetry": "Bu (⊥ b)", "relative_intensity": 1, "raman_active": false, "kinetic_energy": "H 97%", "motion": "turns H₂O groups"}, {"frequency_cm-1": 979, "symmetry": "Au (∥ b)", "relative_intensity": 0, "raman_active": false, "kinetic_energy": "H 97%", "motion": "turns H₂O groups"}, {"frequency_cm-1": 1608, "symmetry": "Bu (⊥ b)", "relative_intensity": 6, "raman_active": false, "kinetic_energy": "H 94%", "motion": "bends H₂O groups"}, {"frequency_cm-1": 1611, "symmetry": "Au (∥ b)", "relative_intensity": 7, "raman_active": false, "kinetic_energy": "H 94%", "motion": "bends H₂O groups"}, {"frequency_cm-1": 1618, "symmetry": "Ag", "relative_intensity": null, "raman_active": true, "kinetic_energy": "H 94%", "motion": "bends H₂O groups"}, {"frequency_cm-1": 1629, "symmetry": "Bg", "relative_intensity": null, "raman_active": true, "kinetic_energy": "H 94%", "motion": "bends H₂O groups"}, {"frequency_cm-1": 1644, "symmetry": "Au (∥ b)", "relative_intensity": 3, "raman_active": false, "kinetic_energy": "H 95%", "motion": "bends H₂O groups"}, {"frequency_cm-1": 1648, "symmetry": "Ag", "relative_intensity": null, "raman_active": true, "kinetic_energy": "H 94%", "motion": "bends H₂O groups"}, {"frequency_cm-1": 1649, "symmetry": "Bg", "relative_intensity": null, "raman_active": true, "kinetic_energy": "H 94%", "motion": "bends H₂O groups"}, {"frequency_cm-1": 1649, "symmetry": "Bu (⊥ b)", "relative_intensity": 2, "raman_active": false, "kinetic_energy": "H 94%", "motion": "bends H₂O groups"}, {"frequency_cm-1": 3116, "symmetry": "Ag", "relative_intensity": null, "raman_active": true, "kinetic_energy": "H 94%", "motion": "stretches O–H"}, {"frequency_cm-1": 3122, "symmetry": "Bu (⊥ b)", "relative_intensity": 79, "raman_active": false, "kinetic_energy": "H 94%", "motion": "stretches O–H"}, {"frequency_cm-1": 3133, "symmetry": "Au (∥ b)", "relative_intensity": 97, "raman_active": false, "kinetic_energy": "H 94%", "motion": "stretches O–H"}, {"frequency_cm-1": 3138, "symmetry": "Bg", "relative_intensity": null, "raman_active": true, "kinetic_energy": "H 94%", "motion": "stretches O–H"}, {"frequency_cm-1": 3360, "symmetry": "Ag", "relative_intensity": null, "raman_active": true, "kinetic_energy": "H 94%", "motion": "stretches O–H"}, {"frequency_cm-1": 3361, "symmetry": "Au (∥ b)", "relative_intensity": 48, "raman_active": false, "kinetic_energy": "H 94%", "motion": "stretches O–H"}, {"frequency_cm-1": 3364, "symmetry": "Bg", "relative_intensity": null, "raman_active": true, "kinetic_energy": "H 94%", "motion": "stretches O–H"}, {"frequency_cm-1": 3371, "symmetry": "Bu (⊥ b)", "relative_intensity": 100, "raman_active": false, "kinetic_energy": "H 93%", "motion": "stretches O–H"}, {"frequency_cm-1": 3395, "symmetry": "Bu (⊥ b)", "relative_intensity": 25, "raman_active": false, "kinetic_energy": "H 95%", "motion": "stretches O–H"}, {"frequency_cm-1": 3398, "symmetry": "Ag", "relative_intensity": null, "raman_active": true, "kinetic_energy": "H 95%", "motion": "stretches O–H"}, {"frequency_cm-1": 3404, "symmetry": "Bg", "relative_intensity": null, "raman_active": true, "kinetic_energy": "H 95%", "motion": "stretches O–H"}, {"frequency_cm-1": 3405, "symmetry": "Au (∥ b)", "relative_intensity": 19, "raman_active": false, "kinetic_energy": "H 95%", "motion": "stretches O–H"}, {"frequency_cm-1": 3552, "symmetry": "Au (∥ b)", "relative_intensity": 38, "raman_active": false, "kinetic_energy": "H 93%", "motion": "stretches O–H"}, {"frequency_cm-1": 3555, "symmetry": "Ag", "relative_intensity": null, "raman_active": true, "kinetic_energy": "H 93%", "motion": "stretches O–H"}, {"frequency_cm-1": 3563, "symmetry": "Bg", "relative_intensity": null, "raman_active": true, "kinetic_energy": "H 94%", "motion": "stretches O–H"}, {"frequency_cm-1": 3563, "symmetry": "Bu (⊥ b)", "relative_intensity": 41, "raman_active": false, "kinetic_energy": "H 93%", "motion": "stretches O–H"}]}, "ground_state": {"method": "r²SCAN+U", "program": "dft", "energy_above_hull_meV_per_atom": 0, "magnetic_order": "antiferromagnetic"}, "notes_on_the_results": {"notes": ["The second strongest line, at 3133 cm⁻¹, is 97% as strong as the strongest, so a small error could make them change places.", "The Born charges, as means over directions and each element's atoms, are 2.30 for Co, 0.63 for H, 2.57 for Se and −1.47 for O. A line's dipole needn't follow from the mean Born charges, since their principal values run from 0.22 to 1.55 for H, from 1.39 to 3.25 for Se and from −2.84 to −0.81 for O."]}, "run_times": {"this_property": ["r²SCAN+U finite-difference Γ-point phonons with their ground state (88 atoms, 18 k-points, spin-polarised): 2.6 h on 16 vCPUs (Intel Xeon).", "r²SCAN+U single point with Berry-phase polarisation, 67 runs (88 atoms, 3×3×3 k-mesh, spin-polarised): 52 s to 6.6 min each on 16 vCPUs, summing to 3.2 h.", "HSE06 single point (88 atoms, 4 k-points, spin-polarised): 3.0 min on 16 vCPUs (Intel Xeon).", "HSE06 DFPT permittivity and Born charges with their ground state (88 atoms, 4 k-points, further k-points of its own for the field's response, spin-polarised): 24 min on 32 vCPUs (Intel Xeon).", "Together these used 106 vCPU-hours."]}}